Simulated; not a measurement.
{"formula": "Cs4B9S9", "space_group": "P-1", "property": "spin–orbit splittings at the band edges", "method": {"name": "r²SCAN with spin–orbit coupling", "program": "dft", "known_error": "In our tests on 11 semiconductors with no atom heavier than tellurium, r²SCAN's split-off energies were typically 5% under the measured ones (in Carrier and Wei, arXiv:cond-mat/0403409), while its gaps are usually too narrow, and its spin splittings have had only one test against measurement (Sakano et al., arXiv:1205.3005)."}, "notes": ["The bands, and so the gap, were made self-consistent with spin–orbit coupling, with no atom moved.", "The crystal has an inversion, which with time reversal keeps every level twofold, so no band's spins are split.", "Coordinates of k are in the reciprocal axes of the conventional cell.", "The remaining notes are on the crystal's structure and ground state.", "The gap in r²SCAN is typically 20 to 30% too narrow, by our tests."], "structure": {"cell": {"a": 10.432, "b": 10.465, "c": 10.966, "alpha": 103.44, "beta": 92.16, "gamma": 109.7}, "sites": [["Cs", "2i", 0.0108, 0.1492, 0.3786], ["Cs", "2i", 0.3706, 0.1137, 0.13], ["Cs", "2i", 0.3821, 0.3156, 0.7594], ["Cs", "2i", 0.3787, 0.7445, 0.5297], ["B", "2i", 0.024, 0.3787, 0.8772], ["B", "2i", 0.0315, 0.6618, 0.98], ["B", "2i", 0.0413, 0.4906, 0.1456], ["B", "2i", 0.1332, 0.5615, 0.9179], ["B", "2i", 0.1395, 0.454, 0.0222], ["B", "2i", 0.1414, 0.628, 0.0843], ["B", "2i", 0.1793, 0.8522, 0.3007], ["B", "2i", 0.2302, 0.8237, 0.8565], ["B", "2i", 0.2574, 0.4288, 0.2501], ["S", "2i", 0.0107, 0.232, 0.7362], ["S", "2i", 0.0851, 0.8353, 0.9433], ["S", "2i", 0.1079, 0.4749, 0.2985], ["S", "2i", 0.2577, -0.0007, 0.4314], ["S", "2i", 0.2688, 0.6593, 0.8333], ["S", "2i", 0.2823, 0.776, 0.1935], ["S", "2i", 0.2864, 0.4115, 0.0812], ["S", "2i", 0.3296, 0.9651, 0.7981], ["S", "2i", 0.3697, 0.4067, 0.3607]], "relaxed_in": "r²SCAN", "starting_structure": "a measured one from the Crystallography Open Database"}, "values": {"r²SCAN_gap_without_the_coupling_eV": 3.46, "r²SCAN_gap_with_the_coupling_eV": 3.46, "valence_top_at": "near k = (0.33, 0.33, −0.42)", "conduction_bottom_at": "zone-boundary point k = (0.5, −0.5, 0.5)", "valence_spin_splitting_meV": 0, "valence_spin_splitting_coefficient_α_eV_Å": 0, "conduction_spin_splitting_meV": 0, "conduction_spin_splitting_coefficient_α_eV_Å": 0}, "ground_state": {"method": "r²SCAN", "program": "dft", "energy_above_hull_meV_per_atom": 0, "magnetic_order": "none"}, "notes_on_the_results": {"notes": ["Without the coupling, neither edge is a threefold level that lies clear of the other bands, so no split-off energy is given."]}, "run_times": {"this_property": ["r²SCAN+SOC single point with band energies (44 atoms, 12 k-points, with a search for the band edges over many further k-points): 65 s on 16 vCPUs (AMD EPYC)."]}}